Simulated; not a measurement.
{"conductor": "W (bcc)", "space_group": "Im-3m (229)", "shape": "a free-standing wire along [111]", "atoms_in_the_bare_cut's_repeat": "W12", "nominal_diameter_nm_at_r²SCAN's_lattice": 0.94, "series": ["The wires of W (bcc) along [111]"], "about": "The ballistic conductance counts the channels that are open along the current, with the atoms at rest. It's the most that this perfect periodic structure could pass, with ideal contacts, and isn't a resistivity: a real line conducts far less once it's longer than a mean free path, and roughness can scatter its surface's states most.", "method": "Plane-wave PAW DFT in VASP, in r²SCAN, PBEsol, RPBE and PBEsol+SOC, at 450 eV, with the datasets W_sv, about 11 Å of vacuum and no dipole correction. The structure is r²SCAN's, and in PBEsol and RPBE it's scaled evenly to that method's own bulk volume, without being relaxed again. PBEsol+SOC adds spin–orbit coupling to PBEsol's converged potential, without further self-consistency. The self-consistent run, which gives the work function, has a Gaussian smearing of 0.06 eV, and k-points that span 60 Å or more. In its fixed potential we took the bands and their slopes at 86 k-points in r²SCAN, on a mesh that is 4 times as fine near the Fermi level. Our own script then continued each level linearly across its cell of that mesh, found the chemical potential at 300 K, and averaged the number of open channels over the electrons' energies. The bulk's values are calculated likewise, along the same direction. The nominal diameter and cross-section are those of a cylinder that holds the conductor's atoms at the bulk's mean volume for an atom. The excess energy is at 0 K, over as much of the bulk crystal as its atoms make. 1 fΩ m² is 10⁻¹⁵ Ω m², and one quantum is 77.5 µS.", "structure_found_by": "Of the round cuts of about this diameter through the crystal, we took the one that breaks the fewest bonds for its girth, by a count of bonds and not by DFT. It keeps r²SCAN's bulk lattice along its axis, in the shortest repeat. PBEsol relaxed all its atoms, both as cut and from a shaken start with no symmetry. The shaken one ended no lower, to within 5 meV, so r²SCAN then relaxed the other. Longer repeats and other packings weren't searched, so it needn't be the lowest form, and a real wire might reconstruct or break up. r²SCAN's relaxation has 0.1 eV of smearing, and k-points that span 40 Å or more. With those it also tried a start with parallel moments and one with mixed signs. No moment of 0.1 μB stayed that lowers the cell by 3 meV, so the final runs start with no spin. r²SCAN was also searched again with its final run's settings, from parallel and mixed moments, and the lowest settled state is taken if it's over 3 meV lower, in that method alone and with no further relaxation.", "tests": "Our sums gave free electrons' exact conductance within 1% in one, two and three dimensions, but they can miscount at a node or a small gap, usually upwards, unless the mesh there is very fine. Several metals' bulk conductances are within about 1% of those that a second code, our DFT code, gave by another method, and CoSi's and CuAl2's within 3%. A finer mesh moved most tested bulks' by at most about 1%. In six wires, of Cu, Ru, Mo, NiAl, CoSi and NbAs, a cutoff of 600 eV, 5 Å more vacuum or denser k-points in the self-consistent run moved r²SCAN's conductance by at most 1.3%, its excess energy by 0.2% and its work function by 0.09 eV (2%). Two other settings matter more. ", "lab_check": "The conductance hasn't been checked against measurements. The work functions missed our check, on 24 clean faces of ten elements, in films of 1.5 nm or more, against Derry, Kern and Worth's recommended values (as arXiv:1902.07811 quotes them). On average r²SCAN's were 0.28 eV (5.9%) off, PBEsol's 0.20 eV (4.2%) and RPBE's 0.41 eV (8.7%), mostly too low, where our mark was 5%. Their changes between faces were 38 to 43% off, against a mark of 35%, though about 89% had the right sign.", "results": {"r²SCAN": {"ballistic_conductance_along": {"[111]": {"in_quanta_of_2e2_over_h": 10.3, "per_area_of_the_cross_section_per_fOhm_m2": 1.14, "the_bulk's_per_fOhm_m2": 0.834, "over_the_bulk's": 1.37, "quanta_with_the_chemical_potential_shifted_by_eV": {"-0.2": 9.47, "-0.1": 11.6, "+0.1": 10.2, "+0.2": 11.5}, "conductivity_over_the_bulk's_if_all_states_had_one_lifetime": 0.766}}, "density_of_states_at_the_chemical_potential_per_eV_and_atom_of_the_conductor": 0.979, "the_bulk's_density_of_states": 0.37, "work_function_eV": 4.46, "excess_energy_eV_per_atom": 1.621, "excess_energy_per_nominal_surface_J_m2": 3.83}, "PBEsol": {"lengths_scaled_by": 0.9949, "ballistic_conductance_along": {"[111]": {"in_quanta_of_2e2_over_h": 10.6, "per_area_of_the_cross_section_per_fOhm_m2": 1.19, "the_bulk's_per_fOhm_m2": 0.953, "over_the_bulk's": 1.25, "quanta_with_the_chemical_potential_shifted_by_eV": {"-0.2": 9.23, "-0.1": 12.2, "+0.1": 11.2, "+0.2": 13.1}, "conductivity_over_the_bulk's_if_all_states_had_one_lifetime": 0.692}}, "density_of_states_at_the_chemical_potential_per_eV_and_atom_of_the_conductor": 0.999, "the_bulk's_density_of_states": 0.442, "work_function_eV": 4.52, "excess_energy_eV_per_atom": 1.632, "excess_energy_per_nominal_surface_J_m2": 3.9}, "RPBE": {"lengths_scaled_by": 1.008, "ballistic_conductance_along": {"[111]": {"in_quanta_of_2e2_over_h": 10.4, "per_area_of_the_cross_section_per_fOhm_m2": 1.14, "the_bulk's_per_fOhm_m2": 0.862, "over_the_bulk's": 1.32, "quanta_with_the_chemical_potential_shifted_by_eV": {"-0.2": 9.04, "-0.1": 11.6, "+0.1": 10.8, "+0.2": 12.4}, "conductivity_over_the_bulk's_if_all_states_had_one_lifetime": 0.736}}, "density_of_states_at_the_chemical_potential_per_eV_and_atom_of_the_conductor": 1.02, "the_bulk's_density_of_states": 0.428, "work_function_eV": 4.3, "excess_energy_eV_per_atom": 1.442, "excess_energy_per_nominal_surface_J_m2": 3.35}, "PBEsol+SOC": {"lengths_scaled_by": 0.9949, "ballistic_conductance_along": {"[111]": {"in_quanta_of_2e2_over_h": 10.7, "per_area_of_the_cross_section_per_fOhm_m2": 1.2, "the_bulk's_per_fOhm_m2": 0.869, "over_the_bulk's": 1.38, "quanta_with_the_chemical_potential_shifted_by_eV": {"-0.2": 10.7, "-0.1": 10.6, "+0.1": 11.6, "+0.2": 12.0}, "conductivity_over_the_bulk's_if_all_states_had_one_lifetime": 0.754}}, "density_of_states_at_the_chemical_potential_per_eV_and_atom_of_the_conductor": 1.06, "the_bulk's_density_of_states": 0.411}}, "agreement_on_the_conductance_per_area": {"[111]": {"range_across_methods_as_percent_of_their_mean": 5, "it_is": "above the bulk's in every method"}}, "inside_the_wire": {"about": "In r²SCAN. The shares of the conductance along [111] weigh each state by its projections on the atoms' spheres, which favour d orbitals.", "a_bond_joins_atoms_of_the_ideal_cut_within_A": 3.3, "percent_of_the_bulk's_bonds_lost": 29, "mean_change_in_a_bond's_length_percent": -2.5, "widest_distance_across_between_nuclei_A": 7.4, "percent_of_atoms_that_lost_a_bond": 75, "percent_of_the_conductance_on_those": 91}, "structure_in_r²SCAN": {"repeat_A": [[2.7477, 0.0, 0.0]], "currents'_directions": {"[111]": [1.0, 0.0, 0.0]}, "atoms_A": [["W", 0.0, 4.725, 6.678], ["W", 0.916, 3.42, 8.937], ["W", 1.832, 6.03, 8.937], ["W", 1.832, 2.215, 6.735], ["W", 0.916, 7.235, 6.735], ["W", 0.928, 3.504, 4.601], ["W", 1.82, 5.946, 4.601], ["W", 0.0, 4.725, 11.082], ["W", -0.012, 1.012, 8.918], ["W", 0.012, 8.438, 8.918], ["W", 1.844, 2.232, 11.033], ["W", 0.903, 7.218, 11.033]]}, "run_times": ["r²SCAN relaxation of a bulk crystal, in VASP, 2 runs (1 atoms): 13 to 32 s each on 16 vCPUs (AMD EPYC, Intel Xeon).", "r²SCAN bands of a bulk crystal, in VASP (1 atoms): 272 s on 16 vCPUs (AMD EPYC).", "PBEsol relaxation of a bulk crystal, in VASP, 2 runs (1 atoms): 5 to 12 s each on 16 vCPUs (AMD EPYC).", "PBEsol bands of a bulk crystal, in VASP (1 atoms): 67 s on 16 vCPUs (Intel Xeon).", "RPBE relaxation of a bulk crystal, in VASP, 2 runs (1 atoms): 11 to 16 s each on 16 vCPUs (AMD EPYC, Intel Xeon).", "RPBE bands of a bulk crystal, in VASP (1 atoms): 48 s on 16 vCPUs (Intel Xeon).", "PBEsol bands with spin–orbit coupling of a bulk crystal, in VASP (1 atoms): 193 s on 16 vCPUs (Intel Xeon).", "PBEsol relaxation of a wire, in VASP, 2 runs (12 atoms): 193 to 315 s each on 16 vCPUs (AMD EPYC).", "r²SCAN relaxation of a wire, in VASP (12 atoms): 207 s on 16 vCPUs (Intel Xeon).", "r²SCAN single point of a wire, in VASP, 4 runs (12 atoms): 514 to 2,275 s each on 16 vCPUs (AMD EPYC, Intel Xeon).", "r²SCAN bands of a wire, in VASP (12 atoms): 1,625 s on 16 vCPUs (Intel Xeon).", "r²SCAN single point of a bulk crystal, in VASP (1 atoms): 38 s on 16 vCPUs (Intel Xeon).", "PBEsol bands of a wire, in VASP (12 atoms): 657 s on 16 vCPUs (AMD EPYC).", "PBEsol single point of a bulk crystal, in VASP (1 atoms): 21 s on 16 vCPUs (Intel Xeon).", "RPBE bands of a wire, in VASP (12 atoms): 575 s on 16 vCPUs (AMD EPYC).", "RPBE single point of a bulk crystal, in VASP (1 atoms): 18 s on 16 vCPUs (Intel Xeon).", "PBEsol bands with spin–orbit coupling of a wire, in VASP (12 atoms): 2,917 s on 16 vCPUs (Intel Xeon)."]}